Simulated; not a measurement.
{"formula": "BaMg2IrAl", "space_group": "P4/mmm", "property": "magnetic moments under pressure", "method": {"name": "r²SCAN, from cells of slightly less and more volume with the shape and atoms relaxed, at 0 K", "program": "dft", "known_error": "In our tests of r²SCAN on three strongly magnetic metals, the net moment's fall with pressure was within 12% of the measured one in two of them, but three times too small in YFe₂, and in 29 crystals whose d ln m/d ln V was 1 or more, another meta-GGA found no magnetic order in half, and typically differed by a factor of two in the rest."}, "notes": ["The values leave out spin–orbit coupling."], "caution": "The crystal's structure or ground state is in some doubt; see the notes after the results.", "values": {"log_moment_slope_with_log_volume": 0.99, "hydrostatic_bulk_modulus_GPa": 59.9}, "structure": {"cell": {"a": 5.111, "c": 4.835}, "sites": [["Ba", "1a", 0, 0, 0], ["Mg", "2e", 0, 0.5, 0.5], ["Ir", "1d", 0.5, 0.5, 0.5], ["Al", "1c", 0.5, 0.5, 0]], "relaxed_in": "r²SCAN", "starting_structure": "a calculated one from the Alexandria database"}, "ground_state": {"method": "r²SCAN", "program": "dft", "energy_above_hull_meV_per_atom": 28, "magnetic_order": "ferromagnetic", "kind_of_order_is_decided_in_this_method": false}, "notes_on_the_results": {"notes": ["With 2% less and more volume (steps of 0.02 in ln V), and the shape and atoms relaxed, in the same magnetic order, the pressure changes by +1.25 and −1.15 GPa, which is a bulk modulus of 59.9 GPa. Each 1% of volume changes a by 0.37% and c by 0.27%.", "The integral of the spin density's size, which is 0.06 μB per atom, changes by −2.15% when squeezed and by +1.81% when stretched, so d ln m/d ln V is 0.99. The net moment changes by −0.003 and +0.003 μB per formula unit.", "The remaining notes are on the crystal's structure and ground state.", "The magnetic order is undecided, since a rougher run with opposed spins, which are slight within the atomic spheres, ended near or below parallel spins and wasn't followed up. DFT often gives a metal weak moments that the real one lacks, so this one's may not be real."]}, "run_times": {"this_property": ["r²SCAN relaxation in a fixed cell, 5 runs (5 atoms, 686 k-points, spin-polarised, 1 step): 9 to 18 s each on 16 vCPUs (Intel Xeon), summing to 64 s."]}}